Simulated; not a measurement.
{"formula": "SnS0.625Se0.375", "space_group": "Pnma", "property": "random alloy", "of": {"alloy": "SnS1-xSex", "x": 0.375}, "method": {"name": "r²SCAN+rVV10 on a special quasirandom cell of 80 atoms, at 0 K and without the entropy of mixing; the gap is HSE06's without spin–orbit coupling, self-consistent on one k-point, plus what a dense mesh adds in the end members, and with degenerate band edges averaged", "program": "The DFT code, and icet 4.0 for the arrangement", "known_error": "In our tests on 150 semiconductors to which it gave 1 to 4 eV, HSE06 missed the measured gap by 0.3 eV on average, and was up to about 1 eV too narrow in ionic ones; in 15 alloys, mostly of tetrahedral semiconductors, its bowing was 0.2 eV off on average."}, "notes": ["A point with no name holds a band edge of an end member, and in the alloy may lie on a valley's slope.", "The gap with spin–orbit coupling is HSE06's, less the 0.02 eV that the coupling takes from the end members' gaps in r²SCAN+rVV10, in proportion.", "The distances are means over each shared site's 3 nearest atoms.", "Coordinates of k are in the reciprocal axes of the conventional cell."], "values": {"band_gap_eV": 1.14, "band_gap_with_spin_orbit_eV": 1.12, "gap_type": "indirect", "valence_top_at": "near k = (0, 0, 0.46)", "conduction_bottom_at": "near k = (0, 0.32, 0)", "least_direct_gap_eV": 1.41, "gaps_to_the_conduction_edge_at_other_points_eV": {"Γ": 1.41, "near k = (0, 0.49, 0.12)": 1.46}, "bowing_at_this_x_eV": -0.05, "end_members_gaps_in_this_structure_eV": {"SnS": 1.18, "SnSe": 1.04}, "mixing_energy_meV_per_atom": 3.9, "interaction_parameter_eV_per_shared_site": 0.034, "formation_energy_eV_per_atom": -0.502, "density_g_per_cm3": 5.45, "volume_Å3_per_atom": 25.64, "volume_above_vegards_law_percent": 0.4, "mean_nearest_neighbour_distances_Å": {"Sn–S": 2.64, "Sn–Se": 2.76}}, "structure": {"cell": {"a": 11.326, "b": 4.018, "c": 4.507}, "sites": [["Sn", "4c", 0.1186, 0.25, 0.1238], [{"S": 0.625, "Se": 0.375}, "4c", 0.3511, 0.25, 0.0132]], "relaxed_in": "r²SCAN+rVV10", "starting_structure": "one between the relaxed SnS and SnSe, both begun in the structure of SnS, which is a measured one from the Crystallography Open Database"}, "ground_state": {"method": "r²SCAN+rVV10", "program": "dft", "energy_above_hull_meV_per_atom": 4}, "notes_on_the_results": {"notes": ["The structure is the supercell's average, in SnS's symmetry, and the atoms lie up to 0.12 Å from its sites. A learned potential took the relaxation's first steps, and DFT finished it.", "The formation energy is relative to grey Sn, orthorhombic S₈ and trigonal Se."]}, "run_times": {"this_property": ["r²SCAN+rVV10 single point, 3 runs (8 atoms): from 5 s (32 k-points) to 8 s (80 k-points) on 4 vCPUs, summing to 19 s.", "r²SCAN+rVV10 relaxation, 2 runs (8 atoms, 9 steps): 12 s (50 k-points) and 20 s (210 k-points) on 4 vCPUs.", "r²SCAN+rVV10 single point with band energies, 4 runs (8 atoms, 50 k-points): from 5 s (bands at 25 k-points) to 9 s (bands at 91 k-points) on 4 vCPUs (AMD EPYC), summing to 25 s.", "r²SCAN+rVV10+SOC single point with band energies (8 atoms, 32 k-points, bands at 15 k-points): 31 s on 4 vCPUs (AMD EPYC 7R43).", "The learned potential PET-MAD, first guess at the structure, which DFT may not use (8 atoms): 11 s on 4 vCPUs (AMD EPYC).", "r²SCAN+rVV10 single point, 2 runs (8 atoms): 7 s (80 k-points) and 8 s (40 k-points, spin-polarised) on 4 vCPUs (AMD EPYC).", "r²SCAN+rVV10 relaxation (8 atoms, 40 k-points, 11 steps): 15 s on 4 vCPUs (AMD EPYC).", "r²SCAN+rVV10 relaxation, 2 runs: 11 s (8 atoms, 192 k-points, 9 steps) and 3.1 min (80 atoms, 2×2×2 k-mesh, 6 steps) on 16 vCPUs.", "r²SCAN+rVV10 single point with band energies, 2 runs: 6 s (8 atoms, 48 k-points, bands at 84 k-points) and 24 s (80 atoms, 1 k-point, bands at 7 k-points) on 16 vCPUs.", "r²SCAN+rVV10 single point with band energies, 5 runs (8 atoms): from 3 s (10 k-points, bands at 8 k-points) to 6 s (48 k-points, bands at 37 k-points) on 4 vCPUs (AMD EPYC), summing to 23 s.", "The learned potential PET-MAD, relaxations of the shaken end members, with the choice of their supercell (80 atoms): 36 s on 4 vCPUs (AMD EPYC).", "HSE06 single point with band energies, 4 runs (8 atoms, bands at 8 k-points): from 13 s to 21 s (both of those: 72 k-points) on 16 vCPUs, summing to 61 s.", "icet and the learned potential PET-MAD, search for a special quasirandom structure, and its relaxation to start DFT from (80 atoms): 50 s on 4 vCPUs (AMD EPYC).", "r²SCAN+rVV10+SOC single point with band energies, 2 runs (8 atoms, 10 k-points, bands at 8 k-points): 6 to 9 s each on 4 vCPUs (AMD EPYC).", "HSE06 single point with unfolded bands (80 atoms, 1 k-point, bands at 6 k-points): 25 min on 16 vCPUs (AMD EPYC).", "Together these used 8.2 vCPU-hours.", "Of these, the runs added for a random alloy's supercell (methods run: r²SCAN+rVV10, a learned potential, HSE06, r²SCAN+rVV10+SOC) used 8.2 vCPU-hours.", "A calculation may also rest on runs that weren't added for it.", "Its runs, timed or not, include those on its pure end members."]}}